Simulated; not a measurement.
{"formula": "Tb2Al3Si2", "space_group": "C2/m", "property": "electric field gradients and quadrupole couplings", "method": {"name": "r²SCAN", "program": "our DFT code", "known_error": "In our tests on 74 crystals, 83 quadrupole couplings of various elements lay typically 10% from the measured ones, and within 25% four times in five, though small ones can be far off."}, "notes": ["The gradients are for atoms at rest. Vzz is the tensor's principal value of largest size. A coupling is the size of eQVzz/h, for the isotope's tabulated quadrupole moment Q (Stone, IAEA, INDC(NDS)-0833, 2021). A site's number counts its element's sites in the structure's order.", "In our tests on five metals of lanthanides with 4f in the core, each relaxed in both codes, our DFT code's and VASP's gradients at atoms other than the lanthanide and Pt differed by up to a quarter, and small ones and their asymmetries by more.", "Any hyperfine field from the 4f moments of Tb is left out.", "The remaining notes are on the crystal's structure and ground state.", "Tb is calculated as trivalent, with its 4f electrons held in the core, so their moment and levels are left out. Its PAW file is pslibrary's, regenerated with an added f projector that was set by agreement with VASP."], "caution": "Some of these results are doubtful; see the notes after them.", "structure": {"cell": {"a": 10.18, "b": 4.047, "c": 6.609, "beta": 101.15}, "sites": [["Tb", "4i", 0.3799, 0, 0.6779], ["Al", "2a", 0, 0, 0], ["Al", "4i", 0.3066, 0, 0.132], ["Si", "4i", 0.092, 0, 0.6412]], "relaxed_in": "r²SCAN", "starting_structure": "a measured one from the Crystallography Open Database"}, "values": {"sites": {"Tb": {"Vzz_1e21_V_per_m2": null}, "Al1": {"Vzz_1e21_V_per_m2": 2.02, "asymmetry": 0.84, "Vzz_axis": "at 47° to its shortest bond (to Si)", "isotope": "27Al", "quadrupole_coupling_size_MHz": 7.16, "highest_NQR_line_MHz": 1.95}, "Al2": {"Vzz_1e21_V_per_m2": -0.79, "asymmetry": 0.22, "Vzz_axis": "at 89° to its shortest bond (to Si)", "isotope": "27Al", "quadrupole_coupling_size_MHz": 2.79, "highest_NQR_line_MHz": 0.83}, "Si": {"Vzz_1e21_V_per_m2": 2.02, "asymmetry": 0.62}}}, "ground_state": {"method": "r²SCAN", "program": "our DFT code", "energy_above_hull_meV_per_atom": 4, "magnetic_order_without_4f_moments": "none"}, "notes_on_the_results": {"notes": ["In 10²¹ V/m², Vzz comes out as −4.9 (asymmetry 0.80) at Tb. That isn't given as a value, since the 4f electrons are frozen as a round shell, which leaves out their own gradient.", "By Löwdin's projections, Al1's p orbital along the axis of Vzz holds 0.56 electrons, and the two across it 0.71 each on average; Al2's p orbital along the axis of Vzz holds 0.80 electrons, and the two across it 0.68 each on average. These counts move charge from anions to cations, so they compare only between sites with like neighbours, and to about 0.03 electron. In our tests an imbalance of under 0.2 electron followed the gradient poorly.", "At Si, a coarser mesh of k-points may change the gradient by up to a quarter, or by 0.04 × 10²¹ V/m² where it is small.", "Where the asymmetry is near 1, Vzz's sign and axis say little."]}, "run_times": {"this_property": ["Our DFT code, r²SCAN single point with electric field gradients, 2 runs (7 atoms): 11 s (1,600 k-points) and 17 s (3,200 k-points) on 16 vCPUs (AMD EPYC).", "Our DFT code, r²SCAN single point (7 atoms, 750 k-points): 9 s on 16 vCPUs (AMD EPYC).", "Together these used 9.9 vCPU-minutes."]}}